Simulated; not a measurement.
{"formula": "Rb2MnPdBr6", "space_group": "Fm-3m", "property": "electric field gradients and quadrupole couplings", "method": {"name": "r²SCAN+U+rVV10 (U = 1.7 eV on Mn)", "program": "dft", "known_error": "In our tests on 74 crystals, none a known magnet or with a U, 83 quadrupole couplings lay typically 10% from the measured ones, but small ones can be far off, and in four salts with nearly degenerate d orbitals Fe's Mössbauer splittings were mostly 1.6 to 3 times too large."}, "notes": ["The gradients are for atoms at rest. Vzz is the tensor's principal value of largest size. A coupling is the size of eQVzz/h, for the isotope's tabulated quadrupole moment Q (Stone, IAEA, INDC(NDS)-0833, 2021).", "The gradients are those of the magnetic state, whose order, uneven filling of the orbitals or slight distortion can give a site a gradient or an asymmetry that the structure's symmetry forbids. Where it makes a site's atoms differ, the largest is given. An NQR line leaves out the hyperfine field of that order, which would split it.", "The remaining notes are on the crystal's structure and ground state.", "r²SCAN+U+rVV10 can choose the wrong magnetic order, or give one to a crystal that really has none."], "caution": "The crystal's structure or ground state is in some doubt; see the notes after the results.", "values": {"sites": {"Rb": {"Vzz_1e21_V_per_m2": 0.0}, "Mn": {"Vzz_1e21_V_per_m2": 0.0}, "Pd": {"Vzz_1e21_V_per_m2": 0.0}, "Br": {"Vzz_1e21_V_per_m2": 33.4, "asymmetry": 0.0, "Vzz_axis": "along ⟨100⟩ (along its bonds to Mn and Pd)", "isotope": "79Br", "quadrupole_coupling_size_MHz": 249, "highest_NQR_line_MHz": 125}}}, "structure": {"cell": {"a": 10.535}, "sites": [["Rb", "8c", 0.25, 0.25, 0.25], ["Mn", "4a", 0, 0, 0], ["Pd", "4b", 0.5, 0.5, 0.5], ["Br", "24e", 0.2492, 0, 0]], "relaxed_in": "r²SCAN+U+rVV10 (U = 1.7 eV on Mn)", "starting_structure": "a calculated one from the Alexandria database"}, "ground_state": {"method": "r²SCAN+U+rVV10", "program": "dft", "energy_above_hull_meV_per_atom": 46, "magnetic_order": "ferrimagnetic"}, "notes_on_the_results": {"notes": ["Among the atoms of Br, Vzz lies along 3 different directions.", "By Löwdin's projections, Br's p orbital along the axis of Vzz holds 1.68 electrons, and the two across it 1.95 each on average. These counts move charge from anions to cations, so they compare only between sites with like neighbours, and to about 0.03 electron. In our tests such counts followed large changes of a gradient, but not always those of about 10%.", "The remaining notes are on the crystal's structure and ground state.", "The electrons with a U may settle in several states, and this is the lowest that a search found in this cell.", "The crystal has moments on Pd, which has no U, and in our tests on such compounds so narrow a gap in r²SCAN+U+rVV10 was typically a seventh of HSE06's."]}, "run_times": {"this_property": ["r²SCAN+U+rVV10 single point with electric field gradients (10 atoms, 5×5×5 k-mesh, spin-polarised): 67 s on 4 vCPUs (Intel Xeon).", "r²SCAN+U+rVV10 single point (10 atoms, 5×5×5 k-mesh, spin-polarised): 67 s on 4 vCPUs (Intel Xeon).", "Together these used 8.9 vCPU-minutes."]}}